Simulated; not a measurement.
{"formula": "CaC2O4", "space_group": "Pmna", "property": "shifts of the vibrations at Γ with pressure", "method": {"name": "harmonic modes at Γ, from force constants by perturbation theory in r²SCAN, in cells with 2% less and more volume, with the shape and atoms relaxed", "program": "The DFT code, with our own scripts for the modes and their slopes", "known_error": "In our tests on 14 insulators without moments, half of 62 measured slopes, all under 10 cm⁻¹ per GPa, were met within 0.4, and nine in ten within 1.1."}, "notes": ["A Grüneisen parameter is −d ln ν/d ln V, and a slope is that times the frequency over the bulk modulus, both at zero pressure and 0 K.", "In our tests, two codes' Grüneisen parameters differed by up to 0.15 for lines above 170 cm⁻¹, and mostly by up to 0.4 for those from 90 to 150, and none under 90 was compared. For a line near 90 cm⁻¹ that pressure softens fast, they were −5.9 and −4.4.", "Polar modes are taken at their transverse frequencies.", "The remaining notes are on the crystal's structure and ground state.", "The gap in r²SCAN is typically 20 to 30% too narrow, by our tests."], "caution": "Some of these results are doubtful; see the notes after them.", "structure": {"cell": {"a": 7.375, "b": 6.198, "c": 9.56}, "sites": [["Ca", "4h", 0, 0.0911, 0.1797], ["C", "4e", 0.3943, 0, 0], ["C", "4h", 0, 0.4335, 0.9307], ["O", "4h", 0, 0.2311, 0.9459], ["O", "4h", 0, 0.4667, 0.182], ["O", "8i", 0.1815, 0.0502, 0.3872]], "relaxed_in": "r²SCAN", "starting_structure": "a calculated one from the Materials Project"}, "values": {"highest_mode_slope_cm-1_per_GPa": 8.7, "highest_mode_gruneisen_parameter": 0.26, "least_gruneisen_parameter_of_modes_from_50_cm-1": -8.6, "modes": [{"frequency_cm-1": 56, "symmetry": "B1u", "allowed_in": "infrared", "gruneisen_parameter": -3.3, "slope_cm-1_per_GPa": -3.7, "kinetic_energy_and_motion": "O 45%, Ca 38%, C 17%; shifts C₂O₄ groups"}, {"frequency_cm-1": 62, "symmetry": "B1g", "allowed_in": "Raman", "gruneisen_parameter": -8.6, "slope_cm-1_per_GPa": -10.3, "kinetic_energy_and_motion": "O 89%; turns C₂O₄ groups"}, {"frequency_cm-1": 77, "symmetry": "B1g", "allowed_in": "Raman", "gruneisen_parameter": -3.4, "slope_cm-1_per_GPa": -5.1, "kinetic_energy_and_motion": "O 88%; turns C₂O₄ groups"}, {"frequency_cm-1": 81, "symmetry": "B3u", "allowed_in": "infrared", "gruneisen_parameter": -4.0, "slope_cm-1_per_GPa": -6.3, "kinetic_energy_and_motion": "O 75%"}, {"frequency_cm-1": 82, "symmetry": "Au", "allowed_in": "neither Raman nor infrared", "gruneisen_parameter": -0.6, "slope_cm-1_per_GPa": -1.0, "kinetic_energy_and_motion": "O 72%, C 26%; shifts C₂O₄ groups"}, {"frequency_cm-1": 82, "symmetry": "B2g", "allowed_in": "Raman", "gruneisen_parameter": -6.2, "slope_cm-1_per_GPa": -9.9, "kinetic_energy_and_motion": "O 91%; turns C₂O₄ groups"}, {"frequency_cm-1": 93, "symmetry": "B1u", "allowed_in": "infrared", "gruneisen_parameter": -0.9, "slope_cm-1_per_GPa": -1.7, "kinetic_energy_and_motion": "O 62%, C 29%; shifts C₂O₄ groups"}, {"frequency_cm-1": 96, "symmetry": "B2u", "allowed_in": "infrared", "gruneisen_parameter": 1.8, "slope_cm-1_per_GPa": 3.3, "kinetic_energy_and_motion": "O 55%, Ca 24%, C 22%; shifts C₂O₄ groups"}, {"frequency_cm-1": 103, "symmetry": "B2g", "allowed_in": "Raman", "gruneisen_parameter": -0.2, "slope_cm-1_per_GPa": -0.3, "kinetic_energy_and_motion": "O 90%; turns C₂O₄ groups"}, {"frequency_cm-1": 131, "symmetry": "B1g", "allowed_in": "Raman", "gruneisen_parameter": 1.7, "slope_cm-1_per_GPa": 4.3, "kinetic_energy_and_motion": "Ca 64%, O 34%"}, {"frequency_cm-1": 131, "symmetry": "B2u", "allowed_in": "infrared", "gruneisen_parameter": -0.7, "slope_cm-1_per_GPa": -1.8, "kinetic_energy_and_motion": "O 58%, C 29%; shifts C₂O₄ groups"}, {"frequency_cm-1": 143, "symmetry": "Au", "allowed_in": "neither Raman nor infrared", "gruneisen_parameter": -0.5, "slope_cm-1_per_GPa": -1.2, "kinetic_energy_and_motion": "O 90%; bends C₂O₄ groups"}, {"frequency_cm-1": 153, "symmetry": "B3u", "allowed_in": "infrared", "gruneisen_parameter": -1.6, "slope_cm-1_per_GPa": -4.7, "kinetic_energy_and_motion": "O 98%; bends C₂O₄ groups"}, {"frequency_cm-1": 153, "symmetry": "B3g", "allowed_in": "Raman", "gruneisen_parameter": -1.3, "slope_cm-1_per_GPa": -3.8, "kinetic_energy_and_motion": "O 91%; turns C₂O₄ groups"}, {"frequency_cm-1": 155, "symmetry": "Ag", "allowed_in": "Raman", "gruneisen_parameter": 0.3, "slope_cm-1_per_GPa": 0.9, "kinetic_energy_and_motion": "O 71%, Ca 28%; turns C₂O₄ groups"}, {"frequency_cm-1": 166, "symmetry": "B1u", "allowed_in": "infrared", "gruneisen_parameter": 1.6, "slope_cm-1_per_GPa": 5.2, "kinetic_energy_and_motion": "O 68%, C 29%; shifts C₂O₄ groups"}, {"frequency_cm-1": 175, "symmetry": "Au", "allowed_in": "neither Raman nor infrared", "gruneisen_parameter": -0.38, "slope_cm-1_per_GPa": -1.3, "kinetic_energy_and_motion": "O 98%; bends C₂O₄ groups"}, {"frequency_cm-1": 178, "symmetry": "B3u", "allowed_in": "infrared", "gruneisen_parameter": -0.05, "slope_cm-1_per_GPa": -0.2, "kinetic_energy_and_motion": "O 81%; bends C₂O₄ groups"}, {"frequency_cm-1": 185, "symmetry": "B3g", "allowed_in": "Raman", "gruneisen_parameter": 1.19, "slope_cm-1_per_GPa": 4.3, "kinetic_energy_and_motion": "Ca 50%, O 47%"}, {"frequency_cm-1": 198, "symmetry": "B1g", "allowed_in": "Raman", "gruneisen_parameter": 0.01, "slope_cm-1_per_GPa": 0.0, "kinetic_energy_and_motion": "O 94%; turns C₂O₄ groups"}, {"frequency_cm-1": 199, "symmetry": "Ag", "allowed_in": "Raman", "gruneisen_parameter": 0.9, "slope_cm-1_per_GPa": 3.5, "kinetic_energy_and_motion": "O 77%, Ca 19%; turns C₂O₄ groups"}, {"frequency_cm-1": 203, "symmetry": "B2g", "allowed_in": "Raman", "gruneisen_parameter": 0.94, "slope_cm-1_per_GPa": 3.7, "kinetic_energy_and_motion": "O 68%, Ca 27%; turns C₂O₄ groups"}, {"frequency_cm-1": 210, "symmetry": "Au", "allowed_in": "neither Raman nor infrared", "gruneisen_parameter": 1.46, "slope_cm-1_per_GPa": 6.0, "kinetic_energy_and_motion": "O 70%, C 24%; shifts C₂O₄ groups"}, {"frequency_cm-1": 215, "symmetry": "B2u", "allowed_in": "infrared", "gruneisen_parameter": 1.15, "slope_cm-1_per_GPa": 4.8, "kinetic_energy_and_motion": "O 48%, Ca 32%, C 20%; shifts C₂O₄ groups"}, {"frequency_cm-1": 215, "symmetry": "B2g", "allowed_in": "Raman", "gruneisen_parameter": 1.54, "slope_cm-1_per_GPa": 6.5, "kinetic_energy_and_motion": "Ca 53%, O 44%"}, {"frequency_cm-1": 253, "symmetry": "B3g", "allowed_in": "Raman", "gruneisen_parameter": 1.38, "slope_cm-1_per_GPa": 6.8, "kinetic_energy_and_motion": "O 53%, Ca 44%"}, {"frequency_cm-1": 255, "symmetry": "Au", "allowed_in": "neither Raman nor infrared", "gruneisen_parameter": 2.78, "slope_cm-1_per_GPa": 13.8, "kinetic_energy_and_motion": "Ca 87%"}, {"frequency_cm-1": 256, "symmetry": "Ag", "allowed_in": "Raman", "gruneisen_parameter": 0.94, "slope_cm-1_per_GPa": 4.7, "kinetic_energy_and_motion": "Ca 79%, O 20%"}, {"frequency_cm-1": 259, "symmetry": "B3u", "allowed_in": "infrared", "gruneisen_parameter": 3.74, "slope_cm-1_per_GPa": 18.9, "kinetic_energy_and_motion": "Ca 49%, O 36%, C 15%"}, {"frequency_cm-1": 267, "symmetry": "B2g", "allowed_in": "Raman", "gruneisen_parameter": 2.28, "slope_cm-1_per_GPa": 11.8, "kinetic_energy_and_motion": "O 78%, Ca 17%; turns C₂O₄ groups"}, {"frequency_cm-1": 271, "symmetry": "B1g", "allowed_in": "Raman", "gruneisen_parameter": 2.68, "slope_cm-1_per_GPa": 14.1, "kinetic_energy_and_motion": "O 66%, Ca 28%; turns C₂O₄ groups"}, {"frequency_cm-1": 273, "symmetry": "B2u", "allowed_in": "infrared", "gruneisen_parameter": 2.14, "slope_cm-1_per_GPa": 11.4, "kinetic_energy_and_motion": "O 44%, Ca 40%, C 16%; shifts C₂O₄ groups"}, {"frequency_cm-1": 276, "symmetry": "Ag", "allowed_in": "Raman", "gruneisen_parameter": 1.74, "slope_cm-1_per_GPa": 9.4, "kinetic_energy_and_motion": "Ca 72%, O 27%"}, {"frequency_cm-1": 276, "symmetry": "B1u", "allowed_in": "infrared", "gruneisen_parameter": 2.17, "slope_cm-1_per_GPa": 11.7, "kinetic_energy_and_motion": "Ca 60%, O 31%"}, {"frequency_cm-1": 305, "symmetry": "B3g", "allowed_in": "Raman", "gruneisen_parameter": 1.47, "slope_cm-1_per_GPa": 8.7, "kinetic_energy_and_motion": "Ca 94%"}, {"frequency_cm-1": 307, "symmetry": "B1u", "allowed_in": "infrared", "gruneisen_parameter": 1.83, "slope_cm-1_per_GPa": 11.0, "kinetic_energy_and_motion": "Ca 54%, O 37%"}, {"frequency_cm-1": 310, "symmetry": "B2u", "allowed_in": "infrared", "gruneisen_parameter": 1.8, "slope_cm-1_per_GPa": 10.9, "kinetic_energy_and_motion": "Ca 55%, O 36%"}, {"frequency_cm-1": 388, "symmetry": "B1u", "allowed_in": "infrared", "gruneisen_parameter": 0.55, "slope_cm-1_per_GPa": 4.1, "kinetic_energy_and_motion": "O 91%; bends C₂O₄ groups"}, {"frequency_cm-1": 395, "symmetry": "B2u", "allowed_in": "infrared", "gruneisen_parameter": 0.48, "slope_cm-1_per_GPa": 3.7, "kinetic_energy_and_motion": "O 93%; bends C₂O₄ groups"}, {"frequency_cm-1": 412, "symmetry": "B2u", "allowed_in": "infrared", "gruneisen_parameter": 0.99, "slope_cm-1_per_GPa": 7.9, "kinetic_energy_and_motion": "O 93%; bends C₂O₄ groups"}, {"frequency_cm-1": 427, "symmetry": "B1u", "allowed_in": "infrared", "gruneisen_parameter": 0.91, "slope_cm-1_per_GPa": 7.5, "kinetic_energy_and_motion": "O 96%; bends C₂O₄ groups"}, {"frequency_cm-1": 488, "symmetry": "B3u", "allowed_in": "infrared", "gruneisen_parameter": -0.19, "slope_cm-1_per_GPa": -1.8, "kinetic_energy_and_motion": "C 70%, O 30%; bends C₂O₄ groups"}, {"frequency_cm-1": 491, "symmetry": "B3g", "allowed_in": "Raman", "gruneisen_parameter": 0.3, "slope_cm-1_per_GPa": 2.9, "kinetic_energy_and_motion": "O 88%; bends C₂O₄ groups"}, {"frequency_cm-1": 491, "symmetry": "Ag", "allowed_in": "Raman", "gruneisen_parameter": 0.3, "slope_cm-1_per_GPa": 2.9, "kinetic_energy_and_motion": "O 88%; bends C₂O₄ groups"}, {"frequency_cm-1": 495, "symmetry": "Au", "allowed_in": "neither Raman nor infrared", "gruneisen_parameter": -0.17, "slope_cm-1_per_GPa": -1.6, "kinetic_energy_and_motion": "C 68%, O 32%; bends C₂O₄ groups"}, {"frequency_cm-1": 510, "symmetry": "B1u", "allowed_in": "infrared", "gruneisen_parameter": -0.31, "slope_cm-1_per_GPa": -3.1, "kinetic_energy_and_motion": "C 68%, O 32%; bends C₂O₄ groups"}, {"frequency_cm-1": 510, "symmetry": "Ag", "allowed_in": "Raman", "gruneisen_parameter": 0.92, "slope_cm-1_per_GPa": 9.2, "kinetic_energy_and_motion": "O 90%; bends C₂O₄ groups"}, {"frequency_cm-1": 511, "symmetry": "B2u", "allowed_in": "infrared", "gruneisen_parameter": -0.3, "slope_cm-1_per_GPa": -3.0, "kinetic_energy_and_motion": "C 68%, O 32%; bends C₂O₄ groups"}, {"frequency_cm-1": 521, "symmetry": "B3g", "allowed_in": "Raman", "gruneisen_parameter": 0.92, "slope_cm-1_per_GPa": 9.3, "kinetic_energy_and_motion": "O 90%; bends C₂O₄ groups"}, {"frequency_cm-1": 602, "symmetry": "B1g", "allowed_in": "Raman", "gruneisen_parameter": 0.49, "slope_cm-1_per_GPa": 5.8, "kinetic_energy_and_motion": "O 83%, C 16%; bends C₂O₄ groups"}, {"frequency_cm-1": 604, "symmetry": "B3g", "allowed_in": "Raman", "gruneisen_parameter": 0.28, "slope_cm-1_per_GPa": 3.3, "kinetic_energy_and_motion": "O 82%, C 18%; bends C₂O₄ groups"}, {"frequency_cm-1": 604, "symmetry": "Ag", "allowed_in": "Raman", "gruneisen_parameter": 0.28, "slope_cm-1_per_GPa": 3.3, "kinetic_energy_and_motion": "O 82%, C 18%; bends C₂O₄ groups"}, {"frequency_cm-1": 614, "symmetry": "B2g", "allowed_in": "Raman", "gruneisen_parameter": 0.49, "slope_cm-1_per_GPa": 5.9, "kinetic_energy_and_motion": "O 82%, C 18%; bends C₂O₄ groups"}, {"frequency_cm-1": 783, "symmetry": "B1u", "allowed_in": "infrared", "gruneisen_parameter": 0.21, "slope_cm-1_per_GPa": 3.1, "kinetic_energy_and_motion": "O 72%, C 28%; bends C₂O₄ groups"}, {"frequency_cm-1": 783, "symmetry": "B3u", "allowed_in": "infrared", "gruneisen_parameter": 0.12, "slope_cm-1_per_GPa": 1.9, "kinetic_energy_and_motion": "O 73%, C 27%; bends C₂O₄ groups"}, {"frequency_cm-1": 788, "symmetry": "B2u", "allowed_in": "infrared", "gruneisen_parameter": 0.21, "slope_cm-1_per_GPa": 3.2, "kinetic_energy_and_motion": "O 73%, C 27%; bends C₂O₄ groups"}, {"frequency_cm-1": 789, "symmetry": "Au", "allowed_in": "neither Raman nor infrared", "gruneisen_parameter": 0.16, "slope_cm-1_per_GPa": 2.4, "kinetic_energy_and_motion": "O 73%, C 27%; bends C₂O₄ groups"}, {"frequency_cm-1": 856, "symmetry": "B1g", "allowed_in": "Raman", "gruneisen_parameter": -0.03, "slope_cm-1_per_GPa": -0.4, "kinetic_energy_and_motion": "C 89%; bends C₂O₄ groups"}, {"frequency_cm-1": 857, "symmetry": "B2g", "allowed_in": "Raman", "gruneisen_parameter": -0.03, "slope_cm-1_per_GPa": -0.4, "kinetic_energy_and_motion": "C 89%; bends C₂O₄ groups"}, {"frequency_cm-1": 862, "symmetry": "B1g", "allowed_in": "Raman", "gruneisen_parameter": -0.01, "slope_cm-1_per_GPa": -0.1, "kinetic_energy_and_motion": "C 88%; bends C₂O₄ groups"}, {"frequency_cm-1": 862, "symmetry": "B2g", "allowed_in": "Raman", "gruneisen_parameter": 0.0, "slope_cm-1_per_GPa": -0.1, "kinetic_energy_and_motion": "C 88%; bends C₂O₄ groups"}, {"frequency_cm-1": 901, "symmetry": "B3g", "allowed_in": "Raman", "gruneisen_parameter": 0.26, "slope_cm-1_per_GPa": 4.6, "kinetic_energy_and_motion": "O 70%, C 30%; stretches C–C"}, {"frequency_cm-1": 903, "symmetry": "Ag", "allowed_in": "Raman", "gruneisen_parameter": 0.22, "slope_cm-1_per_GPa": 3.9, "kinetic_energy_and_motion": "O 70%, C 30%; stretches C–C"}, {"frequency_cm-1": 904, "symmetry": "B3g", "allowed_in": "Raman", "gruneisen_parameter": 0.29, "slope_cm-1_per_GPa": 5.0, "kinetic_energy_and_motion": "O 71%, C 29%; stretches C–C"}, {"frequency_cm-1": 907, "symmetry": "Ag", "allowed_in": "Raman", "gruneisen_parameter": 0.34, "slope_cm-1_per_GPa": 6.0, "kinetic_energy_and_motion": "O 71%, C 29%; stretches C–C"}, {"frequency_cm-1": 1342, "symmetry": "B3u", "allowed_in": "infrared", "gruneisen_parameter": 0.27, "slope_cm-1_per_GPa": 6.9, "kinetic_energy_and_motion": "O 56%, C 44%; stretches C–O symmetrically"}, {"frequency_cm-1": 1344, "symmetry": "B1u", "allowed_in": "infrared", "gruneisen_parameter": 0.28, "slope_cm-1_per_GPa": 7.2, "kinetic_energy_and_motion": "O 56%, C 43%; stretches C–O symmetrically"}, {"frequency_cm-1": 1347, "symmetry": "B2u", "allowed_in": "infrared", "gruneisen_parameter": 0.28, "slope_cm-1_per_GPa": 7.4, "kinetic_energy_and_motion": "O 56%, C 44%; stretches C–O symmetrically"}, {"frequency_cm-1": 1353, "symmetry": "Au", "allowed_in": "neither Raman nor infrared", "gruneisen_parameter": 0.26, "slope_cm-1_per_GPa": 7.0, "kinetic_energy_and_motion": "O 56%, C 44%; stretches C–O symmetrically"}, {"frequency_cm-1": 1457, "symmetry": "B3g", "allowed_in": "Raman", "gruneisen_parameter": 0.24, "slope_cm-1_per_GPa": 6.8, "kinetic_energy_and_motion": "C 61%, O 39%; stretches C–O symmetrically"}, {"frequency_cm-1": 1458, "symmetry": "Ag", "allowed_in": "Raman", "gruneisen_parameter": 0.24, "slope_cm-1_per_GPa": 6.8, "kinetic_energy_and_motion": "C 61%, O 39%; stretches C–O symmetrically"}, {"frequency_cm-1": 1465, "symmetry": "B3g", "allowed_in": "Raman", "gruneisen_parameter": 0.31, "slope_cm-1_per_GPa": 8.9, "kinetic_energy_and_motion": "C 62%, O 38%; stretches C–O symmetrically"}, {"frequency_cm-1": 1467, "symmetry": "Ag", "allowed_in": "Raman", "gruneisen_parameter": 0.31, "slope_cm-1_per_GPa": 9.0, "kinetic_energy_and_motion": "C 62%, O 38%; stretches C–O symmetrically"}, {"frequency_cm-1": 1625, "symmetry": "B1g", "allowed_in": "Raman", "gruneisen_parameter": 0.26, "slope_cm-1_per_GPa": 8.2, "kinetic_energy_and_motion": "C 76%, O 24%; stretches C–O antisymmetrically"}, {"frequency_cm-1": 1631, "symmetry": "B1u", "allowed_in": "infrared", "gruneisen_parameter": 0.27, "slope_cm-1_per_GPa": 8.5, "kinetic_energy_and_motion": "C 71%, O 29%; stretches C–O antisymmetrically"}, {"frequency_cm-1": 1648, "symmetry": "B1u", "allowed_in": "infrared", "gruneisen_parameter": 0.15, "slope_cm-1_per_GPa": 4.9, "kinetic_energy_and_motion": "C 69%, O 31%; stretches C–O antisymmetrically"}, {"frequency_cm-1": 1649, "symmetry": "B2u", "allowed_in": "infrared", "gruneisen_parameter": 0.18, "slope_cm-1_per_GPa": 5.7, "kinetic_energy_and_motion": "C 69%, O 31%; stretches C–O antisymmetrically"}, {"frequency_cm-1": 1652, "symmetry": "B2g", "allowed_in": "Raman", "gruneisen_parameter": 0.25, "slope_cm-1_per_GPa": 8.1, "kinetic_energy_and_motion": "C 75%, O 25%; stretches C–O antisymmetrically"}, {"frequency_cm-1": 1655, "symmetry": "B3g", "allowed_in": "Raman", "gruneisen_parameter": 0.18, "slope_cm-1_per_GPa": 6.0, "kinetic_energy_and_motion": "C 74%, O 26%; stretches C–O antisymmetrically"}, {"frequency_cm-1": 1660, "symmetry": "Ag", "allowed_in": "Raman", "gruneisen_parameter": 0.19, "slope_cm-1_per_GPa": 6.1, "kinetic_energy_and_motion": "C 74%, O 25%; stretches C–O antisymmetrically"}, {"frequency_cm-1": 1721, "symmetry": "B2u", "allowed_in": "infrared", "gruneisen_parameter": 0.26, "slope_cm-1_per_GPa": 8.7, "kinetic_energy_and_motion": "C 68%, O 32%; stretches C–O antisymmetrically"}], "bulk_modulus_GPa": 51, "percent_change_of_axes_for_1_percent_of_volume": {"a": 0.41, "b": 0.35, "c": 0.24}}, "ground_state": {"method": "r²SCAN", "program": "dft", "energy_above_hull_meV_per_atom": 70, "magnetic_order": "none"}, "notes_on_the_results": {"notes": ["Those differ slightly, which adds to the error of any difference between the runs, and can by itself fail a check.", "In its harmonic spectrum, by frozen waves, a mode at Γ or on the zone's boundary is too soft, beside the calculation's noise, to be sure of its frequency or that it's real.", "The remaining notes are on the crystal's structure and ground state.", "The crystal's relaxation began in space group P2/m with 28 atoms in the primitive cell, and ended within 0.03 Å of the higher symmetry of space group Pmna.", "Learned potentials relaxed some other structures of this formula and put them higher, and DFT didn't calculate them, so one may still be lower."]}, "run_times": {"this_property": ["r²SCAN relaxation in a fixed cell, 9 runs (28 atoms, 90 k-points): from 12 s (2 steps) to 25 s (5 steps) on 16 vCPUs (AMD EPYC), summing to 2.9 min.", "r²SCAN DFPT Γ-point phonons with their ground state, 2 runs (28 atoms, 24 k-points): 10 to 12 min each on 16 vCPUs (AMD EPYC).", "r²SCAN DFPT Γ-point phonons with their ground state (28 atoms, 24 k-points): 51 s on 16 vCPUs (AMD EPYC).", "Together these used 6.9 vCPU-hours."]}}